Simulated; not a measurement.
{"formula": "YMg2Zn", "space_group": "F-43m", "property": "plasma frequency and Fermi velocity", "method": {"name": "r²SCAN", "program": "The DFT code and BoltzTraP2 26.3.1", "known_error": "In our tests on 28 metals, its plasma frequencies missed the measured ones by 13% in the median and were mostly too high, most of all in the magnets Fe and FeSn, at 1.7 and 2.6 times the measured."}, "notes": ["BoltzTraP2 interpolated the bands from 84 irreducible k-points. The sums over the Fermi surface are at 300 K, without spin–orbit coupling. The plasma frequency is Drude's, unscreened. All electrons are taken to have one mean free path λ, which isn't calculated. Correlations that make electrons heavier are left out."], "values": {"plasma_frequency_eV": 5.02, "rms_fermi_velocity_1e5_m_per_s": 7.32, "resistivity_times_mean_free_path_1e-16_ohm_m2": 14.6}, "structure": {"cell": {"a": 7.024}, "sites": [["Y", "4a", 0, 0, 0], ["Mg", "4b", 0.5, 0.5, 0.5], ["Mg", "4c", 0.25, 0.25, 0.25], ["Zn", "4d", 0.75, 0.75, 0.75]], "relaxed_in": "r²SCAN", "starting_structure": "a calculated one from the Open Quantum Materials Database"}, "ground_state": {"method": "r²SCAN", "program": "dft", "energy_above_hull_meV_per_atom": 53, "magnetic_order": "none"}, "notes_on_the_results": {"notes": ["On their own k-mesh, these sums have 0.39 states per eV and atom at the Fermi level."]}, "run_times": {"this_property": ["r²SCAN single point with band energies, 3 runs (4 atoms, 8×8×8 k-mesh): from 7 s (bands at 45 k-points) to 14 s (bands at 320 k-points) on 4 vCPUs (Intel Xeon), summing to 29 s.", "BoltzTraP2, band interpolation and Boltzmann transport, 2 runs (4 atoms, 1 band): 5 s (45 irreducible k-points) and 6 s (84 irreducible k-points) on 4 vCPUs (AMD EPYC).", "Together these used 2.7 vCPU-minutes."]}}